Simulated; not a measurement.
{"formula": "RhSi2O(PO4)3", "space_group": "P321", "property": "Raman spectrum", "method": {"name": "harmonic modes at Γ, from force constants, Born charges and Raman tensors by perturbation theory in r²SCAN, with Placzek's formula for a powder's areas at 532 nm and 300 K, off resonance", "program": "The DFT code, with our own scripts for the modes, their symmetries and their areas", "known_error": "In our tests on 40 insulators, half of 110 measured Raman lines were met within 1.4%, and nine in ten within 7%; the line of largest area was the one that is measured strongest in 8 of 10 crystals (whose spectra we took from memory), and no efficiency was set against a measured one."}, "notes": ["Strongest means of largest area. Widths aren't calculated, and a narrow line may stand taller.", "Only a few kinds of bond are examined in naming a mode's motion, so it may also stretch others.", "Stability away from Γ wasn't calculated.", "The remaining notes are on the crystal's structure and ground state.", "In our tests on compounds of Rh, Ir, Pd, Pt or Au with oxygen or a halogen, the gap in r²SCAN was typically 30 to 50% narrower than HSE06's, which may itself be too wide."], "caution": "Some of these results are doubtful; see the notes after them.", "structure": {"cell": {"a": 8.124, "c": 8.752}, "sites": [["Rh", "2c", 0, 0, 0.2455], ["Si", "2d", "1/3", "2/3", 0.1343], ["Si", "2d", "1/3", "2/3", 0.4991], ["P", "3e", 0.2871, 0, 0], ["P", "3f", 0.7193, 0, 0.5], ["O", "2d", "1/3", "2/3", 0.3171], ["O", "6g", 0.0986, 0.8601, 0.3734], ["O", "6g", 0.1029, 0.2438, 0.8775], ["O", "6g", 0.1462, 0.4818, 0.0726], ["O", "6g", 0.153, 0.6755, 0.5693]], "relaxed_in": "r²SCAN", "starting_structure": "a calculated one from the Materials Project"}, "values": {"lines_allowed_by_symmetry": 55, "strongest_line_cm-1": 205, "strongest_line_percent_of_area": 20, "strongest_line_efficiency_1e-9_per_cm_per_sr": 55, "total_efficiency_1e-9_per_cm_per_sr": 270, "lines": [{"frequency_cm-1": 83, "symmetry": "E", "area_percent_of_strongest": 1, "kinetic_energy_and_motion": "O 69%, P 18%"}, {"frequency_cm-1": 98, "symmetry": "E", "area_percent_of_strongest": 1, "kinetic_energy_and_motion": "O 77%"}, {"frequency_cm-1": 139, "symmetry": "E", "area_percent_of_strongest": 6, "kinetic_energy_and_motion": "O 71%, P 20%"}, {"frequency_cm-1": 146, "symmetry": "A1", "area_percent_of_strongest": 8, "kinetic_energy_and_motion": "O 48%, Rh 36%"}, {"frequency_cm-1": 161, "symmetry": "E", "area_percent_of_strongest": "<1", "kinetic_energy_and_motion": "O 59%, Rh 33%"}, {"frequency_cm-1": 179, "symmetry": "E", "area_percent_of_strongest": 10, "kinetic_energy_and_motion": "O 76%"}, {"frequency_cm-1": 181, "symmetry": "E", "area_percent_of_strongest": 2, "kinetic_energy_and_motion": "O 75%"}, {"frequency_cm-1": 205, "symmetry": "A1", "area_percent_of_strongest": 100, "kinetic_energy_and_motion": "O 59%, Si 30%"}, {"frequency_cm-1": 211, "symmetry": "E", "area_percent_of_strongest": "<1", "kinetic_energy_and_motion": "O 42%, Rh 30%, P 16%"}, {"frequency_cm-1": 226, "symmetry": "A1", "area_percent_of_strongest": 6, "kinetic_energy_and_motion": "O 80%"}, {"frequency_cm-1": 226, "symmetry": "E", "area_percent_of_strongest": 1, "kinetic_energy_and_motion": "O 70%, P 24%"}, {"frequency_cm-1": 252, "symmetry": "E", "area_percent_of_strongest": 2, "kinetic_energy_and_motion": "O 90%"}, {"frequency_cm-1": 262, "symmetry": "A1", "area_percent_of_strongest": 2, "kinetic_energy_and_motion": "O 69%, Rh 21%"}, {"frequency_cm-1": 263, "symmetry": "E", "area_percent_of_strongest": "<1", "kinetic_energy_and_motion": "O 74%"}, {"frequency_cm-1": 285, "symmetry": "E", "area_percent_of_strongest": 12, "kinetic_energy_and_motion": "O 92%"}, {"frequency_cm-1": 304, "symmetry": "A1", "area_percent_of_strongest": 7, "kinetic_energy_and_motion": "O 69%, Rh 17%"}, {"frequency_cm-1": 316, "symmetry": "E", "area_percent_of_strongest": 4, "kinetic_energy_and_motion": "O 70%, P 23%"}, {"frequency_cm-1": 331, "symmetry": "E", "area_percent_of_strongest": 1, "kinetic_energy_and_motion": "O 80%"}, {"frequency_cm-1": 342, "symmetry": "E", "area_percent_of_strongest": "<1", "kinetic_energy_and_motion": "O 85%"}, {"frequency_cm-1": 349, "symmetry": "A1", "area_percent_of_strongest": 16, "kinetic_energy_and_motion": "O 90%"}, {"frequency_cm-1": 364, "symmetry": "E", "area_percent_of_strongest": 3, "kinetic_energy_and_motion": "O 74%, Rh 18%"}, {"frequency_cm-1": 381, "symmetry": "E", "area_percent_of_strongest": "<1", "kinetic_energy_and_motion": "O 92%"}, {"frequency_cm-1": 398, "symmetry": "A1", "area_percent_of_strongest": 5, "kinetic_energy_and_motion": "O 95%"}, {"frequency_cm-1": 415, "symmetry": "E", "area_percent_of_strongest": "<1", "kinetic_energy_and_motion": "O 79%, Si 18%"}, {"frequency_cm-1": 434, "symmetry": "E", "area_percent_of_strongest": 6, "kinetic_energy_and_motion": "O 63%, Si 25%"}, {"frequency_cm-1": 449, "symmetry": "E", "area_percent_of_strongest": "<1", "kinetic_energy_and_motion": "O 58%, Si 26%"}, {"frequency_cm-1": 457, "symmetry": "E", "area_percent_of_strongest": "<1", "kinetic_energy_and_motion": "O 68%, Si 15%"}, {"frequency_cm-1": 466, "symmetry": "A1", "area_percent_of_strongest": 75, "kinetic_energy_and_motion": "O 73%"}, {"frequency_cm-1": 473, "symmetry": "E", "area_percent_of_strongest": "<1", "kinetic_energy_and_motion": "O 71%, Si 16%"}, {"frequency_cm-1": 507, "symmetry": "A1", "area_percent_of_strongest": 51, "kinetic_energy_and_motion": "O 90%"}, {"frequency_cm-1": 508, "symmetry": "E", "area_percent_of_strongest": 5, "kinetic_energy_and_motion": "O 94%"}, {"frequency_cm-1": 526, "symmetry": "A1", "area_percent_of_strongest": 4, "kinetic_energy_and_motion": "O 87%"}, {"frequency_cm-1": 540, "symmetry": "E", "area_percent_of_strongest": "<1", "kinetic_energy_and_motion": "O 86%"}, {"frequency_cm-1": 563, "symmetry": "A1", "area_percent_of_strongest": 43, "kinetic_energy_and_motion": "O 57%, P 34%"}, {"frequency_cm-1": 593, "symmetry": "E", "area_percent_of_strongest": 24, "kinetic_energy_and_motion": "O 72%, P 21%"}, {"frequency_cm-1": 625, "symmetry": "A1", "area_percent_of_strongest": "<1", "kinetic_energy_and_motion": "O 51%, P 31%"}, {"frequency_cm-1": 643, "symmetry": "E", "area_percent_of_strongest": 9, "kinetic_energy_and_motion": "O 74%, P 18%"}, {"frequency_cm-1": 694, "symmetry": "E", "area_percent_of_strongest": "<1", "kinetic_energy_and_motion": "Si 42%, O 31%, P 27%"}, {"frequency_cm-1": 743, "symmetry": "E", "area_percent_of_strongest": "<1", "kinetic_energy_and_motion": "O 44%, Si 35%, P 21%"}, {"frequency_cm-1": 774, "symmetry": "A1", "area_percent_of_strongest": 12, "kinetic_energy_and_motion": "Si 70%, O 25%"}, {"frequency_cm-1": 775, "symmetry": "E", "area_percent_of_strongest": 14, "kinetic_energy_and_motion": "P 50%, Si 41%"}, {"frequency_cm-1": 819, "symmetry": "E", "area_percent_of_strongest": 9, "kinetic_energy_and_motion": "P 43%, Si 34%, O 23%"}, {"frequency_cm-1": 1002, "symmetry": "E", "area_percent_of_strongest": "<1", "kinetic_energy_and_motion": "O 79%; stretches Si–O and P–O"}, {"frequency_cm-1": 1042, "symmetry": "E", "area_percent_of_strongest": "<1", "kinetic_energy_and_motion": "O 69%, P 30%; stretches P–O"}, {"frequency_cm-1": 1053, "symmetry": "A1", "area_percent_of_strongest": "<1", "kinetic_energy_and_motion": "O 81%, P 18%; stretches P–O"}, {"frequency_cm-1": 1072, "symmetry": "E", "area_percent_of_strongest": 2, "kinetic_energy_and_motion": "O 71%, P 26%; stretches P–O"}, {"frequency_cm-1": 1082, "symmetry": "E", "area_percent_of_strongest": "<1", "kinetic_energy_and_motion": "O 81%; stretches Si–O and P–O"}, {"frequency_cm-1": 1095, "symmetry": "A1", "area_percent_of_strongest": 4, "kinetic_energy_and_motion": "O 87%; stretches P–O"}, {"frequency_cm-1": 1112, "symmetry": "E", "area_percent_of_strongest": "<1", "kinetic_energy_and_motion": "O 82%; stretches Si–O and P–O"}, {"frequency_cm-1": 1140, "symmetry": "E", "area_percent_of_strongest": 1, "kinetic_energy_and_motion": "O 58%, P 41%; stretches P–O"}, {"frequency_cm-1": 1143, "symmetry": "A1", "area_percent_of_strongest": "<1", "kinetic_energy_and_motion": "O 80%; stretches P–O and Si–O"}, {"frequency_cm-1": 1188, "symmetry": "E", "area_percent_of_strongest": 37, "kinetic_energy_and_motion": "O 59%, P 41%; stretches P–O"}, {"frequency_cm-1": 1201, "symmetry": "E", "area_percent_of_strongest": 1, "kinetic_energy_and_motion": "O 85%; stretches Si–O and P–O"}, {"frequency_cm-1": 1220, "symmetry": "A1", "area_percent_of_strongest": "<1", "kinetic_energy_and_motion": "O 77%; stretches Si–O"}, {"frequency_cm-1": 1265, "symmetry": "A1", "area_percent_of_strongest": 1, "kinetic_energy_and_motion": "O 83%; stretches Si–O and P–O"}], "optical_modes_by_where_symmetry_allows_them": {"Raman": "18A1", "infrared": "19A2", "Raman and infrared": "37E"}, "mean_electronic_permittivity": 2.72}, "ground_state": {"method": "r²SCAN", "program": "dft", "energy_above_hull_meV_per_atom": 6, "magnetic_order": "none"}, "notes_on_the_results": {"notes": ["The line at 466 cm⁻¹ is 75% as strong as the strongest, so the calculation's error could make them change places.", "In the vibration at 205 cm⁻¹, with the largest move of an atom taken as 0.1 Å, the first-order changes of length include +0.02 to +0.03 Å for Rh–O (2.02 to 2.03 Å long).", "For the three strongest lines, the sites with at least 15% of the kinetic energy are: O5 (28%) and Si2 (18%) in the A1 line at 205 cm⁻¹; O5 (28%) and O2 (27%) in the A1 line at 466 cm⁻¹; O3 (70%) and O4 (15%) in the A1 line at 507 cm⁻¹. An element's sites are numbered in the structure's order.", "With a least direct gap of only 2.70 eV in r²SCAN, the Raman strengths are rough, and in our test a gap of 1.2 eV gave ZnO the wrong strongest line. They grow fast as a gap narrows, so any error in the gap shows in them, and a laser of 2.33 eV that is near the real gap, or above it, gives other strengths, by resonance.", "Polar modes are given at their transverse frequencies, with only the Raman area that is scattered within about 15 cm⁻¹ of those. Their longitudinal and oblique waves scatter at other frequencies, up to 1289 cm⁻¹, and are left out of the lines, the total and the shares."]}, "run_times": {"this_property": ["r²SCAN DFPT Γ-point phonons, permittivity and Born charges with their ground state (38 atoms, 36 k-points, further k-points of its own for the field's response): 5.1 min on 16 vCPUs (Intel Xeon).", "r²SCAN DFPT Raman tensors and χ⁽²⁾ with their ground state (38 atoms, 3×3×3 k-mesh, further k-points of its own for the field's response): 6.1 min on 16 vCPUs (Intel Xeon).", "Together these used 3.0 vCPU-hours."]}}